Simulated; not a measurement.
{"case": "C in place of Ge or Si at the interface of C49-TiSi₂(010) on Si₀.₅Ge₀.₅(001)", "method": "The results below are calculated by density functional theory, and not measured. Each follows the name of its functional. The learned potential PET-MAD relaxed 355 starting structures. From its lowest and undistorted sites, r²SCAN in our DFT code (PAW, 500 eV, Gaussian smearing of 0.1 eV) relaxed 24 to 0.02 eV/Å on a shifted 3×3 k-mesh, and gave the listed sites' values on 5×5. The slab has a dipole correction. Its two ends are held, at the distance that PET-MAD's relaxation or else the clean cell gave, unless r²SCAN's stress across it was over 0.3 GPa and so reset that. HSE06, also in our DFT code, ran on the whole cell at r²SCAN's structures. Its value is its difference from r²SCAN on 3×3, added to r²SCAN's. Taking that on 2×2 instead moves the energies and shifts that are given by up to 0.04 eV. For 5 of HSE06's sites our DFT code warned that a state with a gap or unpaired electrons might lie lower, which wasn't pursued. Band edges are the bulk crystal's in the same functional, placed in the cell by the potential at its atoms. For the lower density, only each region's lowest site, and any undistorted rival of a distorted one, were relaxed again by r²SCAN in a wider cell, with spin where they had it and values on 3×3. The meshes leave a change of under about 0.03 eV between the densities unresolved. A site has spin only where a moment is given. Nothing has spin–orbit coupling.", "check_against_measurements": "This method failed its check against measurements: r²SCAN missed 14 segregation and partition energies at silicides and germanides by 0.46 eV (root mean square), against 0.28 eV for guessing zero, though nearly all of those rest on one study each and about half weren't at equilibrium. Its shifts at the lowest site missed 22 measured changes in the effective barrier, mostly at unknown densities of dopant, by 0.26 eV, against 0.29 eV for guessing no change, and had the right sign for only 11 of the 15 that were 0.1 eV or more. No measurement tested the segregation energy from the semiconductor's interior, which site is lowest, the barriers themselves, or any value in HSE06 or at the lower density.", "numerical_checks": "In 24 cases at contacts, r²SCAN single points in VASP came within 0.08 eV of our DFT code's for one segregation energy each and any shift, and a finer k-mesh moved those by up to 0.04 eV. A longer search found no lower site for that energy but for a form of Se in Si that only a dense sheet can take. A slab thinner by a fifth moved four dopants' energies at one contact by up to 0.07 eV from the semiconductor's interior and 0.13 eV from the metal's.", "limits": "This is one ordered interface at 0 K, with one dopant atom in each cell. It has no steps, dislocations, vacancies, clusters or second phases, which can dominate a real sample, and nothing tests whether so much of the dopant would dissolve.", "interface": "Calculated figures here are r²SCAN's, unless another method is named. C49-TiSi₂ (space group Cmcm, with a = 3.53, b = 13.52 and c = 3.57 Å before straining) is laid with its (010) face on Si₀.₅Ge₀.₅(001), and its [1 0 1] direction along the semiconductor's [2 1 0]. The semiconductor has r²SCAN's own lattice, and the contact is strained to fit it, by −1.0% both along that direction and across it, with a shear strain of 0.5%. That leaves it under a mean compression of 2.8 GPa, which a relaxed film lacks. That stress raises a dopant's energy inside the contact by about 0.09 eV for each 5 Å³ that it adds, and does the opposite for one that shrinks the crystal. This orientation was picked because it fits a small cell, and needn't be the one in which a real film grows. The SiGe is an ordered stand-in for the random alloy, in which every atom has two Si and two Ge neighbours. The Si₀.₅Ge₀.₅ ends in a plane of 2 Si and 2 Ge, with 1 bond between those atoms. The next plane has 5 Si, and the one over it 5 Ti. The bonds from the semiconductor to the contact, up to 1.2 times the sum of the covalent radii, are 3 Ge–Si of 2.45 to 2.68 Å, 2 Si–Si of 2.37 to 2.39 Å, 2 Si–Ti of 2.64 to 2.83 Å and 2 Ge–Ti of 2.68 to 2.81 Å. The slab has 29 Å of the semiconductor under 17 Å of the contact. The contact's far face is held on the strained crystal's sites, and is bare. Hydrogen closes every bond of the semiconductor's far face. The learned potential PET-MAD searched over where each crystal ends and how the two lie, with single atoms of Ti and Si added or removed, and r²SCAN relaxed 10 of its lowest structures. The lowest of those was taken. Short anneals with that potential then found no lower arrangement of the same atoms, and in r²SCAN another is only 0.16 eV higher. The search may have missed a lower structure, and kept only abrupt ones, so any mixing or further reaction of the two crystals is left out. The structure wasn't compared with a measured one.", "definitions": "The segregation energy is that of the cell with C on the lowest site found at the interface, less that with it on the lowest found in one side's interior, both in place of Ge or Si. It is negative where the dopant prefers the interface, which reaches from about 4.0 Å under the boundary to 4.6 Å over it. The boundary is the height at which Si₀.₅Ge₀.₅, below, meets C49-TiSi₂. The energies in sites count from that lowest site at the interface. Every cell is neutral and has one dopant, so in an interior too the dopants form a sheet. Its carriers can pass to the other side, 1 to 2 nm away, so that reference isn't a bulk crystal's at a set Fermi level. The shift is the doped cell's barrier for electrons less the clean cell's, from the electrostatic potential at the deep atoms of each side, so that it includes any band bending in the first 1 to 2 nm. The barrier for holes changes by as much the other way. A barrier lies between the Fermi level and a band edge of bulk Si₀.₅Ge₀.₅, and is negative where the Fermi level is in that band. C was also tried in place of Ti or as an interstitial, with DFT only where the potential put that near the lowest. Sites that replace different atoms are compared at the chemical potentials that the crystals Si, Ge and TiSi₂ set.", "warnings": ["Some of these results are doubtful; see the notes after them."], "dopant_density_in_1e14_per_cm2": 1.62, "segregation_energy_eV": {"from the interior of Si₀.₅Ge₀.₅": {"r2SCAN": -0.93, "HSE06": -0.75}, "from the interior of C49-TiSi₂": {"r2SCAN": -0.75, "HSE06": -0.8}}, "electron_barrier_shift_eV": {"r2SCAN": -0.03, "HSE06": -0.02}, "lowest_site_at_the_interface": {"relaxed_in": "r2SCAN", "place": "the first atomic layer of C49-TiSi₂", "sort": "in place of Si", "height_over_the_boundary_A": 1.0, "neighbours": "1 Si at 1.85 Å and 4 Ti at 2.26 to 2.42 Å", "replaces_atom": 100}, "partition_energy_eV": {"inside C49-TiSi₂ less inside Si₀.₅Ge₀.₅": {"r2SCAN": -0.18, "HSE06": 0.05}}, "barriers_eV": {"r2SCAN": {"clean": {"for electrons": 0.39, "for holes": 0.2}, "doped": {"for electrons": 0.36, "for holes": 0.23}}, "HSE06": {"clean": {"for electrons": 0.53, "for holes": 0.4}, "doped": {"for electrons": 0.51, "for holes": 0.42}}}, "at_a_lower_density_in_r2SCAN": {"dopant_density_in_1e14_per_cm2": 0.81, "segregation_energy_eV": {"from the interior of Si₀.₅Ge₀.₅": -0.67, "from the interior of C49-TiSi₂": -0.64}, "electron_barrier_shift_eV": 0.0, "neighbours_at_the_interface": "1 Si at 1.86 Å and 4 Ti at 2.23 to 2.46 Å"}, "over_all_sorts_of_site_in_r2SCAN": {"lowest_sort": {"at the interface": "as an interstitial", "inside Si₀.₅Ge₀.₅": "in place of Ge", "inside C49-TiSi₂": "in place of Si"}, "segregation_energy_eV": {"from the interior of Si₀.₅Ge₀.₅": -1.57, "from the interior of C49-TiSi₂": -1.4}, "electron_barrier_shift_eV": 0.2}, "sites": [{"relaxed_in": "r2SCAN", "place": "the interior of Si₀.₅Ge₀.₅", "sort": "in place of Ge", "height_over_the_boundary_A": -16.2, "neighbours": "2 Si at 2.01 Å and 2 Ge at 2.14 Å", "replaces_atom": 46, "counts_as_the_interface": false, "energy_eV": {"r2SCAN": 0.93, "HSE06": 0.75}}, {"relaxed_in": "r2SCAN", "place": "the interior of Si₀.₅Ge₀.₅", "sort": "in place of Si", "height_over_the_boundary_A": -13.4, "neighbours": "2 Si at 2.00 Å and 2 Ge at 2.14 Å", "replaces_atom": 48, "counts_as_the_interface": false, "energy_eV": {"r2SCAN": 0.93}}, {"relaxed_in": "r2SCAN", "place": "the sixth atomic layer of Si₀.₅Ge₀.₅", "sort": "in place of Ge", "height_over_the_boundary_A": -7.8, "neighbours": "2 Si at 2.00 to 2.01 Å and 2 Ge at 2.13 to 2.14 Å", "replaces_atom": 86, "counts_as_the_interface": false, "energy_eV": {"r2SCAN": 0.95}}, {"relaxed_in": "r2SCAN", "place": "the third atomic layer of Si₀.₅Ge₀.₅", "sort": "in place of Si", "height_over_the_boundary_A": -3.8, "neighbours": "2 Si at 1.96 Å and 2 Ge at 2.14 Å", "replaces_atom": 79, "counts_as_the_interface": true, "energy_eV": {"r2SCAN": 0.57, "HSE06": 0.4}, "electron_barrier_shift_eV": {"r2SCAN": 0.01, "HSE06": 0.02}}, {"relaxed_in": "r2SCAN", "place": "the first atomic layer of Si₀.₅Ge₀.₅", "sort": "in place of Ge", "height_over_the_boundary_A": -1.0, "neighbours": "2 Si at 1.85 to 1.88 Å, 1 Ge at 1.95 Å and 1 Ti at 2.62 Å", "replaces_atom": 84, "largest_move_of_another_atom_A": 0.7, "counts_as_the_interface": true, "energy_eV": {"r2SCAN": 0.52}, "electron_barrier_shift_eV": {"r2SCAN": 0.12}}, {"relaxed_in": "r2SCAN", "place": "the interface", "sort": "in place of Ge", "height_over_the_boundary_A": -0.1, "neighbours": "3 Si at 1.86 to 1.90 Å and 1 Ti at 2.21 Å", "replaces_atom": 84, "moved_off_that_site_A": 1.7, "largest_move_of_another_atom_A": 0.8, "counts_as_the_interface": true, "energy_eV": {"r2SCAN": 0.19}, "electron_barrier_shift_eV": {"r2SCAN": 0.01}}, {"relaxed_in": "r2SCAN", "place": "the interface", "sort": "as an interstitial", "height_over_the_boundary_A": 0.4, "neighbours": "3 Si at 1.85 to 1.89 Å and 2 Ti at 2.22 to 2.34 Å", "largest_move_of_another_atom_A": 0.8, "counts_as_the_interface": true, "energy_eV": {"r2SCAN": -0.65, "HSE06": -0.82}, "electron_barrier_shift_eV": {"r2SCAN": 0.2, "HSE06": 0.28}}, {"relaxed_in": "r2SCAN", "place": "the interface", "sort": "as an interstitial", "height_over_the_boundary_A": 0.5, "neighbours": "2 Si at 1.79 Å and 2 Ti at 2.12 Å", "counts_as_the_interface": true, "energy_eV": {"r2SCAN": -0.61}, "electron_barrier_shift_eV": {"r2SCAN": 0.1}}, {"relaxed_in": "r2SCAN", "place": "the first atomic layer of C49-TiSi₂", "sort": "in place of Si", "height_over_the_boundary_A": 1.0, "neighbours": "1 Si at 1.85 Å and 4 Ti at 2.26 to 2.42 Å", "replaces_atom": 100, "counts_as_the_interface": true, "energy_eV": {"r2SCAN": 0.0, "HSE06": 0.0}, "electron_barrier_shift_eV": {"r2SCAN": -0.03, "HSE06": -0.02}}, {"relaxed_in": "r2SCAN", "place": "the first atomic layer of C49-TiSi₂", "sort": "in place of Si", "height_over_the_boundary_A": 1.1, "neighbours": "1 Ge at 1.98 Å and 4 Ti at 2.24 to 2.37 Å", "replaces_atom": 124, "counts_as_the_interface": true, "energy_eV": {"r2SCAN": 0.24}, "electron_barrier_shift_eV": {"r2SCAN": 0.02}}, {"relaxed_in": "r2SCAN", "place": "the interior of C49-TiSi₂", "sort": "in place of Si", "height_over_the_boundary_A": 7.4, "neighbours": "2 Si at 1.98 to 1.99 Å and 6 Ti at 2.47 to 2.60 Å", "replaces_atom": 128, "moved_off_that_site_A": 0.4, "counts_as_the_interface": false, "energy_eV": {"r2SCAN": 0.75, "HSE06": 0.8}}, {"relaxed_in": "r2SCAN", "place": "the interior of C49-TiSi₂", "sort": "as an interstitial", "height_over_the_boundary_A": 12.3, "neighbours": "3 Si at 1.90 to 1.91 Å and 2 Ti at 1.97 Å", "counts_as_the_interface": false, "energy_eV": {"r2SCAN": 0.95}}], "change_in_an_electrons_potential_energy": {"about": "In r²SCAN, with the dopant on that lowest site: the median over the other atoms in slices of 4 Å, against the deep atoms of Si₀.₅Ge₀.₅.", "height_over_the_boundary_A": [-29, -26, -22, -18, -13, -10, -6, -2, 3, 7, 10, 14, 17], "eV": [0.0, 0.0, 0.0, 0.0, 0.0, 0.0, 0.0, 0.0, -0.04, 0.02, 0.03, 0.03, 0.03]}, "structures": {"about": "Cartesian positions in Å, both relaxed in r²SCAN. The doped one has the lowest site at the interface, and began from PET-MAD's relaxed structure. Atoms count from 1.", "cell": [[5.5488, 5.5488, 0.0], [-5.5488, 5.5488, 0.0], [0.0, 0.0, 61.5649]], "boundary_z": 37.86, "held_atoms": [1, 2, 3, 5, 17, 18, 19, 21, 33, 34, 35, 36, 37, 38, 39, 40, 141, 143, 144, 149, 151, 152, 157, 159, 160, 165, 167, 168, 173, 175, 176], "clean": ["Si -1.582 3.877 7.877", "Ge 1.146 6.705 7.832", "Si -0.002 8.294 9.186", "Si -1.340 6.912 10.558", "Ge -2.709 5.556 9.133", "Ge -4.159 4.162 10.533", "Si -0.030 11.051 11.935", "Si -1.361 9.669 13.323", "Ge -2.748 8.291 11.929", "Ge 1.350 1.354 13.316", "Si -0.029 2.739 14.712", "Si 4.187 6.904 16.099", "Ge 2.804 5.519 14.704", "Ge 1.355 4.133 16.095", "Si -0.030 5.520 17.485", "Ge -2.745 2.747 17.486", "Si -1.583 9.426 7.876", "Ge 1.146 1.156 7.832", "Si -0.001 2.745 9.186", "Si -1.340 1.363 10.557", "Ge 2.839 5.557 9.132", "Ge 1.390 4.162 10.533", "Si -0.029 5.502 11.935", "Si -1.361 4.120 13.323", "Ge 2.800 8.291 11.928", "Ge 1.351 6.903 13.316", "Si -0.029 8.288 14.711", "Si -1.362 6.904 16.097", "Ge -2.745 5.518 14.704", "Ge 1.355 9.681 16.096", "Si -0.030 11.068 17.487", "Ge -2.745 8.295 17.484", "H -2.648 2.873 7.648", "H -1.130 4.266 6.517", "H 0.110 5.599 7.601", "H 1.552 7.171 6.435", "H -2.649 8.422 7.647", "H -1.129 9.815 6.517", "H -5.438 5.599 7.603", "H 1.552 1.621 6.434", "Si -1.361 4.136 18.875", "Ge 1.353 6.910 18.874", "Si -0.031 8.298 20.265", "Si -1.362 6.913 21.655", "Ge -2.745 5.525 20.263", "Ge 1.354 9.689 21.651", "Si 5.518 5.531 23.037", "Si -1.360 9.697 24.429", "Ge -2.746 8.302 23.046", "Ge 1.349 1.367 24.432", "Si -0.033 2.757 25.822", "Si -1.364 1.373 27.217", "Ge 2.805 5.535 25.821", "Ge 1.354 4.148 27.205", "Si -0.034 5.550 28.578", "Ge -2.742 2.758 28.618", "Si -1.362 9.683 18.875", "Ge 1.354 1.362 18.874", "Si -0.029 2.751 20.263", "Si -1.362 1.365 21.648", "Ge 2.802 5.523 20.263", "Ge 1.354 4.139 21.656", "Si -0.031 5.529 23.046", "Si -1.365 4.140 24.431", "Ge -2.745 2.753 23.038", "Ge 1.356 6.920 24.431", "Si -0.026 8.314 25.817", "Si -1.363 6.923 27.187", "Ge -2.753 5.525 25.819", "Ge 1.352 9.695 27.227", "Si 5.511 5.539 28.615", "Ge -2.743 8.301 28.581", "Si -1.349 4.174 29.978", "Ge 1.338 6.918 29.994", "Si -0.038 8.316 31.386", "Si -1.367 6.929 32.778", "Ge -2.742 5.541 31.379", "Ge 1.355 9.706 32.771", "Si -0.046 0.081 34.066", "Si 4.239 4.278 35.501", "Ge -2.695 8.297 34.242", "Ge 1.319 1.363 35.595", "Si 0.000 2.793 37.016", "Ge 2.780 5.544 36.977", "Si -1.378 9.682 29.986", "Ge 1.362 1.386 29.989", "Si -0.005 2.806 31.364", "Si -1.366 1.388 32.647", "Ge 2.767 5.500 31.374", "Ge 1.348 4.147 32.866", "Si -0.097 5.554 34.225", "Si -1.397 4.051 35.541", "Ge 2.817 8.243 34.088", "Ge 1.342 6.957 35.579", "Si 0.414 8.819 36.805", "Ge -3.251 5.007 36.818", "Ti 1.372 9.676 39.329", "Ti -0.823 8.578 43.480", "Si 1.387 9.680 44.101", "Si -0.865 8.562 38.808", "Si 0.834 8.005 41.447", "Si -0.272 10.240 41.442", "Ti -3.046 7.458 39.523", "Ti 0.282 0.792 43.486", "Si -3.049 7.454 44.080", "Si 0.173 0.846 38.847", "Si -3.610 5.803 41.442", "Si 0.833 2.465 41.477", "Ti -0.785 3.019 39.524", "Ti 2.491 7.469 43.488", "Si -0.835 3.016 44.086", "Si 2.590 7.430 38.870", "Si 4.160 6.902 41.475", "Si -2.504 3.566 41.447", "Ti 3.556 5.240 39.526", "Ti 1.388 4.129 43.513", "Si 3.609 5.245 44.085", "Si 1.386 4.123 38.400", "Si 3.037 3.569 41.476", "Si 1.943 5.793 41.482", "Ti 0.274 6.353 39.535", "Ti -1.952 5.231 43.478", "Si 0.273 6.354 44.080", "Si -1.919 5.229 38.910", "Si -0.261 4.691 41.480", "Si -1.388 6.906 41.473", "Ti -3.608 5.793 46.298", "Si -0.280 10.235 45.687", "Ti 3.052 3.575 46.294", "Si 0.834 2.462 45.677", "Ti -0.277 4.685 46.294", "Si -2.495 3.575 45.687", "Ti 4.161 6.905 46.295", "Si 1.940 5.799 45.677", "Ti 0.832 8.016 46.297", "Si -1.388 6.904 45.679", "Ti -0.278 10.235 50.282", "Si -3.607 5.796 50.946", "Si 1.387 9.679 48.298", "Si 0.278 0.801 48.299", "Ti -3.052 7.461 53.073", "Si 0.277 0.802 52.583", "Si -3.607 5.796 55.065", "Si 0.832 2.467 55.065", "Ti 0.832 2.466 50.280", "Si 3.051 3.576 50.946", "Si -3.052 7.460 48.296", "Si 1.387 4.131 48.296", "Ti 3.606 5.241 53.073", "Si 1.387 4.131 52.585", "Si 3.051 3.577 55.065", "Si 1.942 5.796 55.065", "Ti -2.498 3.576 50.282", "Si -0.278 4.686 50.946", "Si -0.832 3.021 48.296", "Si -1.941 5.240 48.298", "Ti 0.277 6.351 53.073", "Si -1.943 5.241 52.583", "Si -0.278 4.686 55.065", "Si -1.388 6.906 55.065", "Ti 1.942 5.795 50.280", "Si 4.161 6.905 50.946", "Si 3.606 5.241 48.296", "Si 2.496 7.460 48.298", "Ti -0.833 3.022 53.073", "Si 2.496 7.461 52.583", "Si 4.161 6.906 55.065", "Si -2.498 3.576 55.065", "Ti -1.388 6.905 50.281", "Si 0.832 8.015 50.946", "Si 0.277 6.350 48.295", "Si -0.834 8.570 48.298", "Ti 1.387 9.680 53.073", "Si -0.833 8.570 52.583", "Si 0.832 8.016 55.065", "Si -0.278 10.235 55.065"], "doped": ["Si -1.582 3.877 8.028", "Ge 1.146 6.705 7.983", "Si -0.002 8.294 9.337", "Si -1.355 6.921 10.708", "Ge -2.709 5.556 9.284", "Ge -4.175 4.172 10.683", "Si -0.058 11.054 12.085", "Si -1.402 9.679 13.472", "Ge -2.777 8.293 12.078", "Ge 1.310 1.365 13.466", "Si -0.081 2.746 14.861", "Si 4.122 6.917 16.247", "Ge 2.752 5.524 14.853", "Ge 1.291 4.147 16.244", "Si -0.106 5.529 17.634", "Ge -2.821 2.755 17.633", "Si -1.583 9.426 8.028", "Ge 1.146 1.156 7.983", "Si -0.001 2.745 9.337", "Si -1.355 1.372 10.708", "Ge 2.839 5.557 9.284", "Ge 1.374 4.172 10.683", "Si -0.058 5.506 12.085", "Si -1.402 4.130 13.472", "Ge 2.772 8.293 12.078", "Ge 1.310 6.914 13.466", "Si -0.081 8.295 14.861", "Si -1.427 6.917 16.246", "Ge -2.797 5.524 14.853", "Ge 1.291 9.696 16.245", "Si -0.106 11.078 17.635", "Ge -2.822 8.304 17.632", "H -2.648 2.873 7.799", "H -1.130 4.266 6.668", "H 0.110 5.599 7.752", "H 1.552 7.171 6.586", "H -2.649 8.422 7.798", "H -1.129 9.815 6.668", "H -5.438 5.599 7.754", "H 1.552 1.621 6.586", "Si -1.450 4.151 19.022", "Ge 1.264 6.927 19.022", "Si -0.131 8.311 20.412", "Si -1.475 6.932 21.800", "Ge -2.845 5.536 20.409", "Ge 1.241 9.709 21.798", "Si 5.394 5.545 23.185", "Si -1.497 9.717 24.575", "Ge -2.870 8.316 23.191", "Ge 1.214 1.389 24.578", "Si -0.181 2.777 25.964", "Si -1.525 1.399 27.354", "Ge 2.656 5.552 25.962", "Ge 1.194 4.174 27.347", "Si -0.203 5.565 28.725", "Ge -2.913 2.776 28.758", "Si -1.451 9.699 19.022", "Ge 1.265 1.379 19.022", "Si -0.130 2.763 20.412", "Si -1.476 1.383 21.797", "Ge 2.702 5.535 20.410", "Ge 1.241 4.159 21.803", "Si -0.156 5.545 23.191", "Si -1.503 4.163 24.576", "Ge -2.871 2.768 23.185", "Ge 1.216 6.943 24.577", "Si -0.177 8.331 25.966", "Si -1.526 6.948 27.341", "Ge -2.901 5.543 25.967", "Ge 1.190 9.719 27.372", "Si 5.335 5.562 28.753", "Ge -2.922 8.325 28.732", "Si -1.534 4.196 30.123", "Ge 1.162 6.940 30.136", "Si -0.226 8.344 31.512", "Si -1.570 6.969 32.896", "Ge -2.937 5.571 31.508", "Ge 1.156 9.736 32.893", "Si -0.241 0.084 34.209", "Si 4.015 4.303 35.634", "Ge -2.909 8.316 34.373", "Ge 1.123 1.361 35.726", "Si -0.164 2.861 37.080", "Ge 2.529 5.623 37.014", "Si -1.562 9.719 30.129", "Ge 1.164 1.416 30.134", "Si -0.219 2.818 31.523", "Si -1.589 1.417 32.837", "Ge 2.574 5.524 31.532", "Ge 1.134 4.166 33.005", "Si -0.324 5.584 34.337", "Si -1.618 4.116 35.686", "Ge 2.568 8.293 34.268", "Ge 1.014 7.040 35.723", "Si -0.073 8.729 37.125", "Ge -3.487 5.016 37.032", "Ti 1.233 9.524 39.409", "Ti -0.783 8.572 43.531", "Si 1.433 9.675 44.101", "C -0.724 8.503 38.846", "Si 0.881 7.991 41.521", "Si -0.209 10.215 41.509", "Ti -2.775 7.598 39.473", "Ti 0.335 0.790 43.476", "Si -3.011 7.449 44.093", "Si 0.340 0.850 38.923", "Si -3.539 5.790 41.382", "Si 0.904 2.464 41.460", "Ti -0.765 2.997 39.552", "Ti 2.537 7.446 43.488", "Si -0.792 3.011 44.075", "Si 2.674 7.344 38.827", "Si 4.225 6.866 41.466", "Si -2.461 3.544 41.459", "Ti 3.733 5.019 39.486", "Ti 1.436 4.130 43.495", "Si 3.653 5.245 44.102", "Si 1.331 4.145 38.449", "Si 3.101 3.575 41.516", "Si 1.995 5.793 41.412", "Ti 0.209 6.553 39.489", "Ti -1.907 5.229 43.468", "Si 0.314 6.340 44.094", "Si -1.931 5.185 38.957", "Si -0.222 4.708 41.461", "Si -1.338 6.920 41.521", "Ti -3.573 5.790 46.302", "Si -0.238 10.233 45.697", "Ti 3.084 3.572 46.301", "Si 0.866 2.461 45.681", "Ti -0.245 4.680 46.298", "Si -2.455 3.569 45.684", "Ti 4.195 6.902 46.300", "Si 1.978 5.793 45.689", "Ti 0.865 8.011 46.302", "Si -1.353 6.897 45.692", "Ti -0.262 10.233 50.285", "Si -3.597 5.795 50.949", "Si 1.411 9.677 48.300", "Si 0.302 0.798 48.304", "Ti -3.052 7.461 53.073", "Si 0.281 0.801 52.586", "Si -3.607 5.796 55.065", "Si 0.832 2.467 55.065", "Ti 0.847 2.464 50.283", "Si 3.062 3.575 50.948", "Si -3.028 7.457 48.300", "Si 1.413 4.128 48.301", "Ti 3.606 5.241 53.073", "Si 1.391 4.130 52.586", "Si 3.051 3.577 55.065", "Si 1.942 5.796 55.065", "Ti -2.482 3.575 50.284", "Si -0.267 4.685 50.948", "Si -0.809 3.019 48.298", "Si -1.917 5.237 48.303", "Ti 0.277 6.351 53.073", "Si -1.939 5.241 52.587", "Si -0.278 4.686 55.065", "Si -1.388 6.906 55.065", "Ti 1.957 5.794 50.284", "Si 4.172 6.905 50.948", "Si 3.631 5.238 48.301", "Si 2.520 7.458 48.303", "Ti -0.833 3.022 53.073", "Si 2.501 7.460 52.585", "Si 4.161 6.906 55.065", "Si -2.498 3.576 55.065", "Ti -1.372 6.904 50.284", "Si 0.843 8.015 50.948", "Si 0.301 6.347 48.299", "Si -0.809 8.567 48.302", "Ti 1.387 9.680 53.073", "Si -0.828 8.570 52.586", "Si 0.832 8.016 55.065", "Si -0.278 10.235 55.065"]}, "notes_on_the_results": {"warnings": ["At the interface r²SCAN puts C 0.65 eV lower as an interstitial, so the main values aren't those of its lowest site.", "On some of the other sites r²SCAN's Fermi level reaches a band edge, which limits their shifts.", "In r²SCAN the segregation energy from Si₀.₅Ge₀.₅ changes by +0.26 eV at the lower density, so the main value isn't a lone dopant's."]}, "run_times": ["r²SCAN relaxation in our DFT code, 33 runs (176 to 177 atoms): 280 to 929 s each on 16 vCPUs (AMD EPYC).", "search of the dopant's sites with the learned potential PET-MAD (176 atoms): 1,054 s on 16 vCPUs (AMD EPYC).", "r²SCAN single point in our DFT code, 32 runs (2 to 177 atoms): 5 to 840 s each on 16 vCPUs (AMD EPYC).", "HSE06 single point in our DFT code, 6 runs (176 to 177 atoms): 246 to 745 s each on 60 vCPUs (AMD EPYC, Intel Xeon).", "HSE06 single point in our DFT code, 6 runs (176 to 177 atoms): 143 to 314 s each on 32 vCPUs (AMD EPYC).", "HSE06 single point in our DFT code, 2 runs (2 atoms): 6 to 7 s each on 16 vCPUs (AMD EPYC).", "r²SCAN relaxation in our DFT code, 5 runs (352 atoms): 294 to 716 s each on 32 vCPUs (AMD EPYC).", "r²SCAN single point in our DFT code, 4 runs (352 atoms): 255 to 641 s each on 32 vCPUs (AMD EPYC).", "r²SCAN band edges of a bulk crystal in our DFT code, 2 runs (4 atoms): 8 to 9 s each on 16 vCPUs (AMD EPYC).", "HSE06 band edges of a bulk crystal in our DFT code (4 atoms): 20 s on 16 vCPUs (AMD EPYC)."]}